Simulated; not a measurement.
{"formula": "Ba4TiP4", "space_group": "P-43n", "property": "infrared spectrum", "method": {"name": "r²SCAN+rVV10, from the harmonic vibrations at Γ and the Born charges, with the response to a field in r²SCAN", "program": "dft", "known_error": "In our tests of r²SCAN on 200 measured infrared and Raman lines of 41 crystals, half of the frequencies were within 1.6% and nine in ten within 7%, soft ones worst, but no intensity was compared with a measurement."}, "notes": ["By symmetry, the optical modes are 8A1 + 17E, seen in Raman spectra alone; 27T2, seen in both Raman and infrared spectra; and 9A2 + 27T1, seen in neither.", "Only a few kinds of bond are examined in naming a mode's motion, so it may also stretch others.", "The lines are at their harmonic, transverse frequencies. Stability away from Γ wasn't calculated. Intensities are areas, averaged over directions and for a mole of the formula as it's written. A relative one has the largest as 100, and is null where symmetry forbids the line. Only the main shares of the kinetic energy are given.", "The remaining notes are on the crystal's structure and ground state.", "The gap in r²SCAN+rVV10 is typically 20 to 30% too narrow, by our tests."], "structure": {"cell": {"a": 13.169}, "sites": [["Ba", "8e", 0.1493, 0.1493, 0.1493], ["Ba", "24i", 0.0911, 0.3508, 0.8634], ["Ti", "2a", 0, 0, 0], ["Ti", "6c", 0.25, 0.5, 0], ["P", "8e", 0.3952, 0.3952, 0.3952], ["P", "24i", 0.1039, 0.3501, 0.6109]], "relaxed_in": "r²SCAN+rVV10", "starting_structure": "a measured one from the Crystallography Open Database"}, "values": {"infrared_active_lines": 27, "strongest_line_cm-1": 136, "its_intensity_km_per_mol": 2233, "total_intensity_km_per_mol": 5557, "highest_polar_longitudinal_frequency_cm-1": 395, "lines": [{"frequency_cm-1": 38, "symmetry": "T1", "relative_intensity": null, "raman_active": false, "kinetic_energy": "Ba 75%, P 20%"}, {"frequency_cm-1": 38, "symmetry": "T2", "relative_intensity": 0, "raman_active": true, "kinetic_energy": "Ba 79%, P 16%"}, {"frequency_cm-1": 48, "symmetry": "T1", "relative_intensity": null, "raman_active": false, "kinetic_energy": "Ba 89%"}, {"frequency_cm-1": 48, "symmetry": "T2", "relative_intensity": 0, "raman_active": true, "kinetic_energy": "Ba 85%"}, {"frequency_cm-1": 56, "symmetry": "E", "relative_intensity": null, "raman_active": true, "kinetic_energy": "Ba 96%"}, {"frequency_cm-1": 59, "symmetry": "T2", "relative_intensity": 0, "raman_active": true, "kinetic_energy": "Ba 90%"}, {"frequency_cm-1": 59, "symmetry": "T1", "relative_intensity": null, "raman_active": false, "kinetic_energy": "Ba 97%"}, {"frequency_cm-1": 60, "symmetry": "T1", "relative_intensity": null, "raman_active": false, "kinetic_energy": "Ba 90%"}, {"frequency_cm-1": 60, "symmetry": "T2", "relative_intensity": 0, "raman_active": true, "kinetic_energy": "Ba 91%"}, {"frequency_cm-1": 63, "symmetry": "E", "relative_intensity": null, "raman_active": true, "kinetic_energy": "Ba 93%"}, {"frequency_cm-1": 63, "symmetry": "T1", "relative_intensity": null, "raman_active": false, "kinetic_energy": "Ba 94%"}, {"frequency_cm-1": 63, "symmetry": "T2", "relative_intensity": 0, "raman_active": true, "kinetic_energy": "Ba 95%"}, {"frequency_cm-1": 64, "symmetry": "E", "relative_intensity": null, "raman_active": true, "kinetic_energy": "Ba 97%"}, {"frequency_cm-1": 66, "symmetry": "T1", "relative_intensity": null, "raman_active": false, "kinetic_energy": "Ba 99%"}, {"frequency_cm-1": 67, "symmetry": "T2", "relative_intensity": 0, "raman_active": true, "kinetic_energy": "Ba 86%"}, {"frequency_cm-1": 69, "symmetry": "A1", "relative_intensity": null, "raman_active": true, "kinetic_energy": "Ba 93%"}, {"frequency_cm-1": 69, "symmetry": "A2", "relative_intensity": null, "raman_active": false, "kinetic_energy": "Ba 98%"}, {"frequency_cm-1": 69, "symmetry": "T1", "relative_intensity": null, "raman_active": false, "kinetic_energy": "Ba 93%"}, {"frequency_cm-1": 73, "symmetry": "T2", "relative_intensity": 0, "raman_active": true, "kinetic_energy": "Ba 95%"}, {"frequency_cm-1": 74, "symmetry": "T1", "relative_intensity": null, "raman_active": false, "kinetic_energy": "Ba 87%"}, {"frequency_cm-1": 76, "symmetry": "T2", "relative_intensity": 0, "raman_active": true, "kinetic_energy": "Ba 89%"}, {"frequency_cm-1": 78, "symmetry": "E", "relative_intensity": null, "raman_active": true, "kinetic_energy": "Ba 95%"}, {"frequency_cm-1": 79, "symmetry": "A2", "relative_intensity": null, "raman_active": false, "kinetic_energy": "Ba 92%"}, {"frequency_cm-1": 82, "symmetry": "A1", "relative_intensity": null, "raman_active": true, "kinetic_energy": "Ba 97%"}, {"frequency_cm-1": 82, "symmetry": "T1", "relative_intensity": null, "raman_active": false, "kinetic_energy": "Ba 86%"}, {"frequency_cm-1": 84, "symmetry": "T2", "relative_intensity": 1, "raman_active": true, "kinetic_energy": "Ba 89%"}, {"frequency_cm-1": 85, "symmetry": "E", "relative_intensity": null, "raman_active": true, "kinetic_energy": "Ba 96%"}, {"frequency_cm-1": 86, "symmetry": "T1", "relative_intensity": null, "raman_active": false, "kinetic_energy": "Ba 94%"}, {"frequency_cm-1": 89, "symmetry": "T2", "relative_intensity": 0, "raman_active": true, "kinetic_energy": "Ba 92%"}, {"frequency_cm-1": 91, "symmetry": "E", "relative_intensity": null, "raman_active": true, "kinetic_energy": "Ba 96%"}, {"frequency_cm-1": 93, "symmetry": "T1", "relative_intensity": null, "raman_active": false, "kinetic_energy": "Ba 91%"}, {"frequency_cm-1": 93, "symmetry": "T2", "relative_intensity": 1, "raman_active": true, "kinetic_energy": "Ba 95%"}, {"frequency_cm-1": 93, "symmetry": "A2", "relative_intensity": null, "raman_active": false, "kinetic_energy": "Ba 95%"}, {"frequency_cm-1": 96, "symmetry": "A1", "relative_intensity": null, "raman_active": true, "kinetic_energy": "Ba 99%"}, {"frequency_cm-1": 96, "symmetry": "E", "relative_intensity": null, "raman_active": true, "kinetic_energy": "Ba 98%"}, {"frequency_cm-1": 100, "symmetry": "E", "relative_intensity": null, "raman_active": true, "kinetic_energy": "Ba 98%"}, {"frequency_cm-1": 105, "symmetry": "A2", "relative_intensity": null, "raman_active": false, "kinetic_energy": "Ba 93%"}, {"frequency_cm-1": 106, "symmetry": "A1", "relative_intensity": null, "raman_active": true, "kinetic_energy": "Ba 96%"}, {"frequency_cm-1": 109, "symmetry": "T1", "relative_intensity": null, "raman_active": false, "kinetic_energy": "Ba 95%"}, {"frequency_cm-1": 135, "symmetry": "T1", "relative_intensity": null, "raman_active": false, "kinetic_energy": "P 85%", "motion": "turns TiP₄ groups"}, {"frequency_cm-1": 136, "symmetry": "T2", "relative_intensity": 100, "raman_active": true, "kinetic_energy": "P 53%, Ba 29%, Ti 18%", "motion": "shifts TiP₄ groups"}, {"frequency_cm-1": 138, "symmetry": "T2", "relative_intensity": 0, "raman_active": true, "kinetic_energy": "P 76%, Ba 19%", "motion": "turns TiP₄ groups"}, {"frequency_cm-1": 140, "symmetry": "T1", "relative_intensity": null, "raman_active": false, "kinetic_energy": "P 76%, Ba 19%", "motion": "turns TiP₄ groups"}, {"frequency_cm-1": 140, "symmetry": "E", "relative_intensity": null, "raman_active": true, "kinetic_energy": "P 91%", "motion": "turns TiP₄ groups"}, {"frequency_cm-1": 143, "symmetry": "T1", "relative_intensity": null, "raman_active": false, "kinetic_energy": "P 63%, Ba 26%"}, {"frequency_cm-1": 145, "symmetry": "T2", "relative_intensity": 0, "raman_active": true, "kinetic_energy": "P 80%, Ba 15%", "motion": "turns TiP₄ groups"}, {"frequency_cm-1": 145, "symmetry": "T1", "relative_intensity": null, "raman_active": false, "kinetic_energy": "P 70%"}, {"frequency_cm-1": 146, "symmetry": "T2", "relative_intensity": 4, "raman_active": true, "kinetic_energy": "P 63%, Ba 22%, Ti 15%"}, {"frequency_cm-1": 146, "symmetry": "T2", "relative_intensity": 2, "raman_active": true, "kinetic_energy": "P 67%, Ba 20%"}, {"frequency_cm-1": 146, "symmetry": "T1", "relative_intensity": null, "raman_active": false, "kinetic_energy": "P 82%", "motion": "turns TiP₄ groups"}, {"frequency_cm-1": 148, "symmetry": "T2", "relative_intensity": 5, "raman_active": true, "kinetic_energy": "P 56%, Ti 29%, Ba 16%", "motion": "shifts TiP₄ groups"}, {"frequency_cm-1": 148, "symmetry": "A1", "relative_intensity": null, "raman_active": true, "kinetic_energy": "P 89%", "motion": "turns TiP₄ groups"}, {"frequency_cm-1": 151, "symmetry": "T2", "relative_intensity": 4, "raman_active": true, "kinetic_energy": "P 87%", "motion": "turns TiP₄ groups"}, {"frequency_cm-1": 153, "symmetry": "T1", "relative_intensity": null, "raman_active": false, "kinetic_energy": "P 91%", "motion": "turns TiP₄ groups"}, {"frequency_cm-1": 157, "symmetry": "T1", "relative_intensity": null, "raman_active": false, "kinetic_energy": "P 51%, Ti 38%", "motion": "shifts TiP₄ groups"}, {"frequency_cm-1": 159, "symmetry": "A2", "relative_intensity": null, "raman_active": false, "kinetic_energy": "P 56%, Ti 27%, Ba 17%", "motion": "shifts TiP₄ groups"}, {"frequency_cm-1": 162, "symmetry": "E", "relative_intensity": null, "raman_active": true, "kinetic_energy": "P 56%, Ti 34%", "motion": "shifts TiP₄ groups"}, {"frequency_cm-1": 185, "symmetry": "E", "relative_intensity": null, "raman_active": true, "kinetic_energy": "P 92%", "motion": "bends TiP₄ groups"}, {"frequency_cm-1": 189, "symmetry": "A1", "relative_intensity": null, "raman_active": true, "kinetic_energy": "P 98%", "motion": "bends TiP₄ groups"}, {"frequency_cm-1": 189, "symmetry": "E", "relative_intensity": null, "raman_active": true, "kinetic_energy": "P 94%", "motion": "bends TiP₄ groups"}, {"frequency_cm-1": 190, "symmetry": "T2", "relative_intensity": 0, "raman_active": true, "kinetic_energy": "P 85%", "motion": "bends TiP₄ groups"}, {"frequency_cm-1": 190, "symmetry": "T1", "relative_intensity": null, "raman_active": false, "kinetic_energy": "P 94%", "motion": "bends TiP₄ groups"}, {"frequency_cm-1": 190, "symmetry": "E", "relative_intensity": null, "raman_active": true, "kinetic_energy": "P 97%", "motion": "bends TiP₄ groups"}, {"frequency_cm-1": 193, "symmetry": "T2", "relative_intensity": 0, "raman_active": true, "kinetic_energy": "P 89%", "motion": "bends TiP₄ groups"}, {"frequency_cm-1": 200, "symmetry": "T2", "relative_intensity": 1, "raman_active": true, "kinetic_energy": "P 79%, Ti 19%", "motion": "bends TiP₄ groups"}, {"frequency_cm-1": 201, "symmetry": "T1", "relative_intensity": null, "raman_active": false, "kinetic_energy": "P 86%", "motion": "bends TiP₄ groups"}, {"frequency_cm-1": 202, "symmetry": "E", "relative_intensity": null, "raman_active": true, "kinetic_energy": "P 97%", "motion": "bends TiP₄ groups"}, {"frequency_cm-1": 202, "symmetry": "A2", "relative_intensity": null, "raman_active": false, "kinetic_energy": "P 85%", "motion": "bends TiP₄ groups"}, {"frequency_cm-1": 202, "symmetry": "T1", "relative_intensity": null, "raman_active": false, "kinetic_energy": "P 83%", "motion": "bends TiP₄ groups"}, {"frequency_cm-1": 206, "symmetry": "E", "relative_intensity": null, "raman_active": true, "kinetic_energy": "P 96%", "motion": "bends TiP₄ groups"}, {"frequency_cm-1": 211, "symmetry": "T2", "relative_intensity": 2, "raman_active": true, "kinetic_energy": "P 84%", "motion": "bends TiP₄ groups"}, {"frequency_cm-1": 213, "symmetry": "A2", "relative_intensity": null, "raman_active": false, "kinetic_energy": "P 97%", "motion": "bends TiP₄ groups"}, {"frequency_cm-1": 214, "symmetry": "T2", "relative_intensity": 1, "raman_active": true, "kinetic_energy": "P 85%", "motion": "bends TiP₄ groups"}, {"frequency_cm-1": 221, "symmetry": "T1", "relative_intensity": null, "raman_active": false, "kinetic_energy": "P 85%", "motion": "bends TiP₄ groups"}, {"frequency_cm-1": 345, "symmetry": "A1", "relative_intensity": null, "raman_active": true, "kinetic_energy": "P 100%", "motion": "stretches Ti–P symmetrically"}, {"frequency_cm-1": 347, "symmetry": "E", "relative_intensity": null, "raman_active": true, "kinetic_energy": "P 99%", "motion": "stretches Ti–P symmetrically"}, {"frequency_cm-1": 349, "symmetry": "A2", "relative_intensity": null, "raman_active": false, "kinetic_energy": "P 95%", "motion": "stretches Ti–P symmetrically"}, {"frequency_cm-1": 351, "symmetry": "T1", "relative_intensity": null, "raman_active": false, "kinetic_energy": "P 96%", "motion": "stretches Ti–P symmetrically"}, {"frequency_cm-1": 351, "symmetry": "A1", "relative_intensity": null, "raman_active": true, "kinetic_energy": "P 99%", "motion": "stretches Ti–P symmetrically"}, {"frequency_cm-1": 354, "symmetry": "T2", "relative_intensity": 56, "raman_active": true, "kinetic_energy": "Ti 53%, P 47%", "motion": "stretches Ti–P antisymmetrically"}, {"frequency_cm-1": 357, "symmetry": "T1", "relative_intensity": null, "raman_active": false, "kinetic_energy": "Ti 52%, P 47%", "motion": "stretches Ti–P antisymmetrically"}, {"frequency_cm-1": 362, "symmetry": "T2", "relative_intensity": 25, "raman_active": true, "kinetic_energy": "Ti 52%, P 47%", "motion": "stretches Ti–P antisymmetrically"}, {"frequency_cm-1": 364, "symmetry": "T1", "relative_intensity": null, "raman_active": false, "kinetic_energy": "P 52%, Ti 47%", "motion": "stretches Ti–P antisymmetrically"}, {"frequency_cm-1": 366, "symmetry": "T2", "relative_intensity": 6, "raman_active": true, "kinetic_energy": "P 50%, Ti 49%", "motion": "stretches Ti–P antisymmetrically"}, {"frequency_cm-1": 369, "symmetry": "E", "relative_intensity": null, "raman_active": true, "kinetic_energy": "P 51%, Ti 48%", "motion": "stretches Ti–P antisymmetrically"}, {"frequency_cm-1": 369, "symmetry": "T2", "relative_intensity": 37, "raman_active": true, "kinetic_energy": "P 51%, Ti 49%", "motion": "stretches Ti–P antisymmetrically"}, {"frequency_cm-1": 370, "symmetry": "A2", "relative_intensity": null, "raman_active": false, "kinetic_energy": "P 55%, Ti 45%", "motion": "stretches Ti–P antisymmetrically"}, {"frequency_cm-1": 388, "symmetry": "T1", "relative_intensity": null, "raman_active": false, "kinetic_energy": "P 55%, Ti 45%", "motion": "stretches Ti–P antisymmetrically"}]}, "ground_state": {"method": "r²SCAN+rVV10", "program": "dft", "energy_above_hull_meV_per_atom": 0, "magnetic_order": "none"}, "notes_on_the_results": {"notes": ["The Born charges, as means over directions and each element's atoms, are 2.67 for Ba, 2.49 for Ti and −3.29 for P. A line's dipole needn't follow from the mean Born charges, since their principal values run from −4.94 to −2.44 for P. A flat surface's strongest phonon polariton, at which the permittivity is −1, lies at 391 cm⁻¹, and most of its motion is that of lines of higher frequency than the one at 136 cm⁻¹."]}, "run_times": {"this_property": ["r²SCAN+rVV10 finite-difference Γ-point phonons with their ground state (72 atoms, 3×3×3 k-mesh): 43 min on 16 vCPUs (Intel Xeon).", "r²SCAN DFPT permittivity and Born charges with their ground state (72 atoms, 3×3×3 k-mesh, further k-points of its own for the field's response): 2.8 min on 16 vCPUs (Intel Xeon).", "Together these used 12 vCPU-hours."]}}